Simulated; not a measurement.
{"material": "amorphous Y₀.₈Zr₀.₂O₁.₆ on Si", "family": "amorphous insulators on silicon, germanium and other cubic channels", "design": {"channel": "Si", "host": "Y", "guest": "Zr", "share": 0.2, "nitrogen": 0}, "what": "one periodic stack of amorphous Y₀.₈Zr₀.₂O₁.₆ and Si(001), with two interfaces", "formula": "Y32Zr8O80Si88", "method": "A stack is periodic, with two abrupt interfaces on Si(001), and has no native oxide, interlayer, hydrogen or fixed charge. The insulator has just enough extra anions to take the electrons of the faces' cut bonds. The insulator was melted and quenched between the faces by the learned potential PET-MAD, with every mass set to 25 u, under restraints that keep the channel whole, its back bonds free of anions, the anions apart and the film unpolarised. Then r²SCAN relaxed it for up to about eight steps at one k-point, with the channel's inner planes held, and lined up the two sides by the potentials at their atoms. The insulator's edges are medians over 6 cells of the glass alone, which PET-MAD quenched and r²SCAN relaxed. They are from PBE0 with 1/ε∞ of exact exchange, in one snapshot of PET-MAD's zero-point and 300 K vibrations. The channel's edges are HSE06's at r²SCAN's lattice, with the valence edge raised as spin–orbit coupling raises r²SCAN's. The code is our DFT code, but for the channel's lattice and spin–orbit shift and the glass's ε∞, which are VASP's.", "check_against_measurements": {"summary": "This method failed its check, against internal photoemission from one group on 12 channels and photoemission from seven groups on silicon. Between channels, a change in the insulator's conduction edge over the channel's valence edge was 0.68 eV off (root mean square), where 0.5 was allowed and predicting no change gives 0.70. A change of insulator was 0.69 eV off for electrons, against 0.64, and 0.87 for holes, against 0.92. Without silica, both were about twice as far off as predicting no change. Against internal photoemission, the conduction edges of insulators other than silica lay 0.5 eV too low on silicon, on average, and 0.5 eV too high on germanium. Barriers for holes were 0.7 eV too high on average, and Al₂O₃'s and HfO₂'s on silicon 0.9 to 2.3 eV too high. Nine of the alloy channels weren't compared, SiGe among them. The channel's gap, which the barrier for electrons subtracts, is unchecked, as are the density, the permittivity and the bonds.", "properties": {}}, "caveats": ["The potential feels no long-range field, and it sets where the ions near the interface end up, and so the interface's dipole. Melting eight pairs again in r²SCAN moved their mean barriers by up to 0.7 eV, and the standard errors leave that out.", "A stack has a gap if r²SCAN gives it over 0.3 eV at its one k-point. The others are averaged in, and the mean is unsound if they are the majority.", "By our own rule, a cell is partly crystallised if its cations' strongest Bragg peak is over half a perfect crystal's. Glassy ones have 0.15 to 0.4 of it, and some lie between.", "The hybrid's gaps of these glasses can miss those of real films by about 2 eV either way. Silica's is 9.9 eV against a measured 8.9 (Afanas'ev and Stesmans, 2000)."], "against_photoemission": "This very pair wasn't compared. In the check's Y₂O₃ on Si, the insulator's conduction edge over the channel's valence edge is 0.13 eV below the median of 2 series of measurements (whose values span 0.4 eV), and the barrier for holes is 0.14 eV below the median of 2 series of measurements (whose values span 0.8 eV). This design may miss by another amount.", "this_stack": {"electron_barrier_ev": 1.526, "hole_barrier_ev": 2.962, "r2scan_gap_at_one_k_point_ev": 0.861}, "mean_of_all_stacks": {"electron_barrier_ev": 1.577, "hole_barrier_ev": 2.912, "percent_with_a_gap": 100.0}, "partly_crystallised": false, "strongest_bragg_peak_of_the_cations": 0.255, "mean_atom_of_the_channel_faces": {"bonds_to_insulator_anions": 2.062, "bonds_to_insulator_cations": 0.0, "bonds_along_the_face": 0.0, "share_with_under_four_bonds": 0.0}, "largest_force_left_ev_angstrom": 0.149, "quench_ps": 14.1, "structure_from_learned_potential": {"lattice_angstrom": [[10.88, 0.0, 0.0], [0.0, 10.88, 0.0], [0.0, 0.0, 29.753]], "sites_fractional": [["Si", 0.9851, 0.9678, 0.4565], ["Si", 0.2666, 0.2574, 0.457], ["Si", 0.0153, 0.5186, 0.4541], ["Si", 0.2252, 0.7258, 0.4605], ["Si", 0.5177, 0.0232, 0.458], ["Si", 0.7419, 0.1883, 0.4814], ["Si", 0.4832, 0.4625, 0.4582], ["Si", 0.7765, 0.7573, 0.4502], ["Si", 0.1307, 0.3764, 0.4125], ["Si", 0.3747, 0.1211, 0.41], ["Si", 0.128, 0.8673, 0.4108], ["Si", 0.373, 0.6161, 0.4163], ["Si", 0.6373, 0.3636, 0.4148], ["Si", 0.8731, 0.1266, 0.4188], ["Si", 0.6282, 0.8782, 0.413], ["Si", 0.8784, 0.618, 0.4056], ["Si", 0.998, 0.2497, 0.3692], ["Si", 0.2487, 0.9973, 0.3657], ["Si", 0.0019, 0.7499, 0.3636], ["Si", 0.2519, 0.5008, 0.3657], ["Si", 0.5041, 0.2525, 0.3666], ["Si", 0.7525, 0.0049, 0.3673], ["Si", 0.4972, 0.7485, 0.3691], ["Si", 0.7428, 0.4942, 0.3653], ["Si", 0.125, 0.125, 0.32], ["Si", 0.375, 0.375, 0.32], ["Si", 0.125, 0.625, 0.32], ["Si", 0.375, 0.875, 0.32], ["Si", 0.625, 0.125, 0.32], ["Si", 0.875, 0.375, 0.32], ["Si", 0.625, 0.625, 0.32], ["Si", 0.875, 0.875, 0.32], ["Si", 0.0, 0.0, 0.2742], ["Si", 0.25, 0.25, 0.2742], ["Si", 0.0, 0.5, 0.2742], ["Si", 0.25, 0.75, 0.2742], ["Si", 0.5, 0.0, 0.2742], ["Si", 0.75, 0.25, 0.2742], ["Si", 0.5, 0.5, 0.2742], ["Si", 0.75, 0.75, 0.2742], ["Si", 0.125, 0.375, 0.2285], ["Si", 0.375, 0.125, 0.2285], ["Si", 0.125, 0.875, 0.2285], ["Si", 0.375, 0.625, 0.2285], ["Si", 0.625, 0.375, 0.2285], ["Si", 0.875, 0.125, 0.2285], ["Si", 0.625, 0.875, 0.2285], ["Si", 0.875, 0.625, 0.2285], ["Si", 0.0, 0.25, 0.1828], ["Si", 0.25, 0.0, 0.1828], ["Si", 0.0, 0.75, 0.1828], ["Si", 0.25, 0.5, 0.1828], ["Si", 0.5, 0.25, 0.1828], ["Si", 0.75, 0.0, 0.1828], ["Si", 0.5, 0.75, 0.1828], ["Si", 0.75, 0.5, 0.1828], ["Si", 0.125, 0.125, 0.1371], ["Si", 0.375, 0.375, 0.1371], ["Si", 0.125, 0.625, 0.1371], ["Si", 0.375, 0.875, 0.1371], ["Si", 0.625, 0.125, 0.1371], ["Si", 0.875, 0.375, 0.1371], ["Si", 0.625, 0.625, 0.1371], ["Si", 0.875, 0.875, 0.1371], ["Si", 0.9991, 0.0039, 0.0923], ["Si", 0.2486, 0.252, 0.0889], ["Si", 0.9908, 0.5091, 0.0909], ["Si", 0.2527, 0.7489, 0.0934], ["Si", 0.5007, 0.0005, 0.0889], ["Si", 0.7493, 0.2534, 0.0915], ["Si", 0.5014, 0.4988, 0.0909], ["Si", 0.7489, 0.7505, 0.0876], ["Si", 0.1203, 0.3889, 0.0474], ["Si", 0.3752, 0.1271, 0.0413], ["Si", 0.131, 0.8805, 0.0504], ["Si", 0.3754, 0.6241, 0.0468], ["Si", 0.6292, 0.3803, 0.0439], ["Si", 0.8812, 0.1343, 0.0465], ["Si", 0.6268, 0.8761, 0.0399], ["Si", 0.8684, 0.6259, 0.0379], ["Si", 0.9852, 0.284, 0.0011], ["Si", 0.2716, 0.9731, 0.9992], ["Si", 0.0245, 0.7475, 0.0035], ["Si", 0.2249, 0.5284, 0.0008], ["Si", 0.5229, 0.2384, 0.999], ["Si", 0.7429, 0.0303, 0.0001], ["Si", 0.4773, 0.7598, 0.9984], ["Si", 0.7621, 0.4744, 0.9884], ["O", 0.9526, 0.0435, 0.7967], ["Y", 0.3724, 0.8941, 0.5641], ["Y", 0.8513, 0.0379, 0.7323], ["Zr", 0.844, 0.1906, 0.833], ["Y", 0.7875, 0.1754, 0.5836], ["O", 0.7756, 0.0733, 0.5166], ["O", 0.1901, 0.2416, 0.7811], ["O", 0.7669, 0.715, 0.8618], ["O", 0.7446, 0.0302, 0.851], ["O", 0.2083, 0.7493, 0.7103], ["O", 0.6768, 0.943, 0.6026], ["Y", 0.067, 0.7411, 0.5529], ["O", 0.6951, 0.4966, 0.9406], ["O", 0.4431, 0.2099, 0.6645], ["Zr", 0.1494, 0.5874, 0.8233], ["Y", 0.0127, 0.7341, 0.7287], ["Y", 0.6477, 0.3505, 0.7567], ["O", 0.1307, 0.2638, 0.587], ["O", 0.9245, 0.6794, 0.6677], ["Zr", 0.284, 0.2587, 0.626], ["O", 0.9742, 0.0851, 0.5905], ["O", 0.3621, 0.8553, 0.9881], ["O", 0.7545, 0.2838, 0.8799], ["O", 0.4985, 0.2863, 0.9477], ["O", 0.6434, 0.5686, 0.7813], ["Y", 0.4611, 0.2072, 0.5382], ["O", 0.0978, 0.5208, 0.7491], ["O", 0.3422, 0.4439, 0.861], ["O", 0.5472, 0.59, 0.87], ["O", 0.1736, 0.9017, 0.5866], ["O", 0.2637, 0.7747, 0.5104], ["Zr", 0.5061, 0.7288, 0.6481], ["O", 0.4222, 0.9, 0.6403], ["Y", 0.8108, 0.5323, 0.6408], ["O", 0.8052, 0.0239, 0.95], ["O", 0.9003, 0.5768, 0.5727], ["O", 0.3828, 0.35, 0.4752], ["O", 0.4156, 0.434, 0.7557], ["O", 0.3936, 0.3585, 0.5814], ["O", 0.8969, 0.344, 0.6141], ["Y", 0.5786, 0.7852, 0.8833], ["O", 0.1767, 0.5741, 0.5705], ["Zr", 0.1305, 0.0819, 0.5568], ["Y", 0.1315, 0.0774, 0.8254], ["Y", 0.5795, 0.0486, 0.6564], ["O", 0.8971, 0.8306, 0.5734], ["O", 0.462, 0.7179, 0.7165], ["O", 0.8557, 0.3715, 0.7986], ["O", 0.0035, 0.1798, 0.8717], ["Y", 0.0077, 0.0422, 0.9314], ["O", 0.005, 0.8346, 0.9598], ["O", 0.0639, 0.9227, 0.8753], ["Zr", 0.471, 0.5417, 0.8089], ["Y", 0.8946, 0.8506, 0.8328], ["O", 0.0622, 0.2323, 0.9583], ["O", 0.3151, 0.9912, 0.8203], ["O", 0.1877, 0.1259, 0.6614], ["Y", 0.2991, 0.5524, 0.7111], ["O", 0.1032, 0.6348, 0.4751], ["O", 0.0443, 0.7278, 0.8048], ["O", 0.4732, 0.728, 0.5783], ["O", 0.6865, 0.4153, 0.6876], ["Y", 0.7367, 0.8838, 0.538], ["Zr", 0.3674, 0.0078, 0.8876], ["Y", 0.7392, 0.5111, 0.5282], ["Y", 0.5861, 0.0409, 0.7937], ["O", 0.2426, 0.3693, 0.6778], ["O", 0.5407, 0.8338, 0.8032], ["O", 0.802, 0.0982, 0.6593], ["O", 0.275, 0.4612, 0.9553], ["O", 0.6316, 0.1328, 0.989], ["O", 0.7248, 0.703, 0.4979], ["O", 0.3261, 0.1017, 0.5773], ["Y", 0.3799, 0.5576, 0.5647], ["O", 0.5921, 0.1546, 0.4722], ["O", 0.5112, 0.6878, 0.9524], ["O", 0.2224, 0.9998, 0.9475], ["O", 0.5308, 0.9625, 0.9168], ["O", 0.6551, 0.5004, 0.5935], ["O", 0.8405, 0.8294, 0.7598], ["Y", 0.1576, 0.3456, 0.8987], ["O", 0.3489, 0.8238, 0.8845], ["O", 0.5252, 0.5134, 0.5074], ["O", 0.8782, 0.861, 0.4702], ["O", 0.6828, 0.7262, 0.6647], ["Y", 0.6555, 0.7535, 0.7455], ["O", 0.1356, 0.6105, 0.8875], ["Y", 0.6446, 0.132, 0.9093], ["O", 0.2584, 0.1818, 0.8776], ["Y", 0.8476, 0.8641, 0.6415], ["O", 0.9702, 0.2343, 0.7244], ["O", 0.0551, 0.9915, 0.5039], ["O", 0.6429, 0.9642, 0.7217], ["Y", 0.1752, 0.7813, 0.9164], ["O", 0.4193, 0.5588, 0.6438], ["Y", 0.5498, 0.38, 0.6371], ["Y", 0.7332, 0.4973, 0.857], ["O", 0.5693, 0.381, 0.8272], ["O", 0.7464, 0.3009, 0.5181], ["O", 0.8768, 0.3759, 0.9815], ["Y", 0.3484, 0.8365, 0.7693], ["O", 0.0011, 0.9265, 0.6894], ["O", 0.4848, 0.1947, 0.7642], ["O", 0.0825, 0.4147, 0.8342], ["O", 0.1353, 0.6476, 0.985], ["Y", 0.0334, 0.4323, 0.5643], ["Y", 0.4688, 0.4876, 0.926], ["Y", 0.9957, 0.1992, 0.6538], ["O", 0.2212, 0.1929, 0.5028], ["Y", 0.3154, 0.1912, 0.7243], ["O", 0.3109, 0.6419, 0.7934], ["Y", 0.2081, 0.9239, 0.6688], ["Y", 0.39, 0.2695, 0.826], ["O", 0.4995, 0.1266, 0.8568], ["Zr", 0.0337, 0.3569, 0.7691], ["O", 0.5939, 0.2027, 0.5946], ["O", 0.3093, 0.9918, 0.7263], ["O", 0.483, 0.9825, 0.5098], ["O", 0.9491, 0.4532, 0.4963], ["O", 0.736, 0.168, 0.7736]]}, "structure_after_r2scan": {"lattice_angstrom": [[10.88, 0.0, 0.0], [0.0, 10.88, 0.0], [0.0, 0.0, 29.753]], "sites_fractional": [["Si", 0.9877, 0.9584, 0.4571], ["Si", 0.2608, 0.2561, 0.4557], ["Si", 0.015, 0.52, 0.4543], ["Si", 0.2281, 0.7242, 0.4585], ["Si", 0.5216, 0.0189, 0.458], ["Si", 0.7437, 0.1846, 0.4805], ["Si", 0.4804, 0.4561, 0.4584], ["Si", 0.7742, 0.755, 0.451], ["Si", 0.1293, 0.378, 0.4118], ["Si", 0.3733, 0.1171, 0.4112], ["Si", 0.1288, 0.8641, 0.4094], ["Si", 0.3744, 0.6116, 0.4165], ["Si", 0.6379, 0.3601, 0.4151], ["Si", 0.8777, 0.1217, 0.4207], ["Si", 0.6292, 0.8754, 0.4123], ["Si", 0.875, 0.6155, 0.406], ["Si", 0.9968, 0.2486, 0.3692], ["Si", 0.2481, 0.9966, 0.3652], ["Si", 0.9994, 0.7473, 0.3635], ["Si", 0.2513, 0.5007, 0.3651], ["Si", 0.5026, 0.2506, 0.3669], ["Si", 0.7541, 0.0045, 0.3675], ["Si", 0.4969, 0.7467, 0.3686], ["Si", 0.7399, 0.4923, 0.365], ["Si", 0.125, 0.125, 0.32], ["Si", 0.375, 0.375, 0.32], ["Si", 0.125, 0.625, 0.32], ["Si", 0.375, 0.875, 0.32], ["Si", 0.625, 0.125, 0.32], ["Si", 0.875, 0.375, 0.32], ["Si", 0.625, 0.625, 0.32], ["Si", 0.875, 0.875, 0.32], ["Si", 0.0, 0.0, 0.2742], ["Si", 0.25, 0.25, 0.2742], ["Si", 0.0, 0.5, 0.2742], ["Si", 0.25, 0.75, 0.2742], ["Si", 0.5, 0.0, 0.2742], ["Si", 0.75, 0.25, 0.2742], ["Si", 0.5, 0.5, 0.2742], ["Si", 0.75, 0.75, 0.2742], ["Si", 0.125, 0.375, 0.2285], ["Si", 0.375, 0.125, 0.2285], ["Si", 0.125, 0.875, 0.2285], ["Si", 0.375, 0.625, 0.2285], ["Si", 0.625, 0.375, 0.2285], ["Si", 0.875, 0.125, 0.2285], ["Si", 0.625, 0.875, 0.2285], ["Si", 0.875, 0.625, 0.2285], ["Si", 0.0, 0.25, 0.1828], ["Si", 0.25, 0.0, 0.1828], ["Si", 0.0, 0.75, 0.1828], ["Si", 0.25, 0.5, 0.1828], ["Si", 0.5, 0.25, 0.1828], ["Si", 0.75, 0.0, 0.1828], ["Si", 0.5, 0.75, 0.1828], ["Si", 0.75, 0.5, 0.1828], ["Si", 0.125, 0.125, 0.1371], ["Si", 0.375, 0.375, 0.1371], ["Si", 0.125, 0.625, 0.1371], ["Si", 0.375, 0.875, 0.1371], ["Si", 0.625, 0.125, 0.1371], ["Si", 0.875, 0.375, 0.1371], ["Si", 0.625, 0.625, 0.1371], ["Si", 0.875, 0.875, 0.1371], ["Si", 0.0008, 0.002, 0.0924], ["Si", 0.2499, 0.2505, 0.0892], ["Si", 0.9923, 0.5073, 0.0907], ["Si", 0.2534, 0.7481, 0.0934], ["Si", 0.5013, 0.9996, 0.0888], ["Si", 0.7501, 0.2522, 0.0917], ["Si", 0.5022, 0.4979, 0.0911], ["Si", 0.75, 0.7491, 0.0879], ["Si", 0.1224, 0.3861, 0.0474], ["Si", 0.375, 0.1255, 0.0408], ["Si", 0.1307, 0.8777, 0.05], ["Si", 0.3762, 0.6224, 0.047], ["Si", 0.6289, 0.3781, 0.0441], ["Si", 0.8831, 0.1326, 0.0469], ["Si", 0.6282, 0.8747, 0.0402], ["Si", 0.8691, 0.6239, 0.0379], ["Si", 0.9864, 0.2814, 0.0012], ["Si", 0.2726, 0.9688, 0.9994], ["Si", 0.0259, 0.7438, 0.0035], ["Si", 0.227, 0.5258, 0.0009], ["Si", 0.5248, 0.2355, 0.999], ["Si", 0.7444, 0.029, 0.0008], ["Si", 0.4792, 0.7576, 0.9988], ["Si", 0.7635, 0.4707, 0.9899], ["O", 0.9565, 0.0369, 0.7958], ["Y", 0.377, 0.8921, 0.5627], ["Y", 0.8543, 0.0292, 0.7311], ["Zr", 0.8479, 0.1829, 0.8321], ["Y", 0.7949, 0.1857, 0.5824], ["O", 0.7731, 0.0711, 0.5179], ["O", 0.1965, 0.2364, 0.7815], ["O", 0.7701, 0.71, 0.8616], ["O", 0.7488, 0.0239, 0.8511], ["O", 0.213, 0.743, 0.7097], ["O", 0.6641, 0.9031, 0.6073], ["Y", 0.0731, 0.7589, 0.5488], ["O", 0.6957, 0.4926, 0.9419], ["O", 0.4467, 0.1979, 0.6634], ["Zr", 0.1571, 0.5782, 0.8234], ["Y", 0.0187, 0.7261, 0.7291], ["Y", 0.6497, 0.3433, 0.7578], ["O", 0.1353, 0.2684, 0.5864], ["O", 0.9284, 0.663, 0.6703], ["Zr", 0.2878, 0.251, 0.6238], ["O", 0.9768, 0.0929, 0.5852], ["O", 0.3647, 0.853, 0.988], ["O", 0.7592, 0.2778, 0.879], ["O", 0.5, 0.2843, 0.9478], ["O", 0.6484, 0.561, 0.783], ["Y", 0.4793, 0.2094, 0.5385], ["O", 0.1061, 0.5121, 0.7496], ["O", 0.3417, 0.4416, 0.8583], ["O", 0.55, 0.5849, 0.8705], ["O", 0.1791, 0.905, 0.5852], ["O", 0.2693, 0.7776, 0.5076], ["Zr", 0.5146, 0.7311, 0.6462], ["O", 0.4188, 0.8972, 0.6397], ["Y", 0.8097, 0.5193, 0.6429], ["O", 0.8072, 0.0206, 0.9507], ["O", 0.8885, 0.5696, 0.5753], ["O", 0.3777, 0.3442, 0.4765], ["O", 0.4276, 0.4316, 0.7539], ["O", 0.4009, 0.3552, 0.5819], ["O", 0.9038, 0.3404, 0.6163], ["Y", 0.5832, 0.7797, 0.8836], ["O", 0.1773, 0.5844, 0.5694], ["Zr", 0.1337, 0.0851, 0.5531], ["Y", 0.136, 0.0702, 0.8247], ["Y", 0.5868, 0.0431, 0.6557], ["O", 0.8987, 0.8286, 0.5743], ["O", 0.4676, 0.7191, 0.7153], ["O", 0.8597, 0.3617, 0.7974], ["O", 0.0077, 0.1735, 0.8705], ["Y", 0.0085, 0.0378, 0.9311], ["O", 0.0053, 0.8296, 0.9593], ["O", 0.0661, 0.9177, 0.875], ["Zr", 0.4734, 0.5348, 0.8093], ["Y", 0.8988, 0.8433, 0.8322], ["O", 0.0609, 0.2288, 0.9577], ["O", 0.3202, 0.9846, 0.8207], ["O", 0.1913, 0.119, 0.6592], ["Y", 0.3075, 0.5504, 0.7105], ["O", 0.1043, 0.6369, 0.474], ["O", 0.0505, 0.7199, 0.8053], ["O", 0.4746, 0.7236, 0.5772], ["O", 0.6859, 0.4019, 0.6888], ["Y", 0.7347, 0.8813, 0.5397], ["Zr", 0.3707, 0.0021, 0.8881], ["Y", 0.7375, 0.509, 0.5291], ["Y", 0.589, 0.0339, 0.7937], ["O", 0.26, 0.3646, 0.676], ["O", 0.5445, 0.8277, 0.8031], ["O", 0.8055, 0.0882, 0.6566], ["O", 0.2778, 0.4598, 0.9551], ["O", 0.6336, 0.1307, 0.9885], ["O", 0.7212, 0.7023, 0.4989], ["O", 0.3298, 0.1048, 0.5712], ["Y", 0.3799, 0.5548, 0.565], ["O", 0.594, 0.152, 0.4709], ["O", 0.5136, 0.6851, 0.9528], ["O", 0.2223, 0.9953, 0.9477], ["O", 0.5341, 0.9573, 0.9169], ["O", 0.6549, 0.4816, 0.5946], ["O", 0.845, 0.8222, 0.7596], ["Y", 0.1595, 0.3393, 0.8987], ["O", 0.3504, 0.8187, 0.8856], ["O", 0.5235, 0.5037, 0.5082], ["O", 0.8787, 0.855, 0.471], ["O", 0.6878, 0.7051, 0.6671], ["Y", 0.6593, 0.7438, 0.7458], ["O", 0.1412, 0.6031, 0.8874], ["Y", 0.6486, 0.1274, 0.9089], ["O", 0.2618, 0.1759, 0.8778], ["Y", 0.8458, 0.8405, 0.643], ["O", 0.9786, 0.2262, 0.7237], ["O", 0.0601, 0.9673, 0.5054], ["O", 0.6494, 0.9556, 0.7209], ["Y", 0.1746, 0.7763, 0.9159], ["O", 0.4246, 0.5612, 0.6436], ["Y", 0.543, 0.3781, 0.6404], ["Y", 0.7341, 0.4905, 0.8571], ["O", 0.5707, 0.3738, 0.8282], ["O", 0.7421, 0.2986, 0.5175], ["O", 0.8783, 0.3733, 0.9817], ["Y", 0.3523, 0.8308, 0.7681], ["O", 0.0018, 0.9153, 0.688], ["O", 0.4858, 0.1871, 0.7643], ["O", 0.084, 0.4081, 0.8346], ["O", 0.1366, 0.6443, 0.9848], ["Y", 0.0356, 0.4415, 0.5661], ["Y", 0.4719, 0.4853, 0.927], ["Y", 0.999, 0.1887, 0.6529], ["O", 0.1903, 0.1944, 0.4978], ["Y", 0.3184, 0.1852, 0.723], ["O", 0.317, 0.6367, 0.7921], ["Y", 0.211, 0.9162, 0.6676], ["Y", 0.3924, 0.2623, 0.826], ["O", 0.5036, 0.1198, 0.8567], ["Zr", 0.039, 0.3494, 0.7692], ["O", 0.5998, 0.1882, 0.5953], ["O", 0.3034, 0.9868, 0.7268], ["O", 0.4971, 0.9754, 0.5104], ["O", 0.9511, 0.458, 0.4979], ["O", 0.7383, 0.1594, 0.7731]]}, "definitions": "The barrier for holes is the channel's valence edge less the insulator's, and that for electrons is the insulator's conduction edge less the channel's. By our own rule, the glass's valence edge passes over one filled level for every 20 anions, which in oxides usually puts it 0.2 to 0.7 eV under the highest, and with nitrogen can put it further. Its conduction edge passes over up to as many empty levels that are spread over fewer than ten atoms.", "run_times": ["r²SCAN and HSE06 on the channel's crystal in our DFT code (8 atoms): 26 s on 16 vCPUs (Intel Xeon).", "melt, quench and vibrations of the glass with PET-MAD, 6 runs (104 atoms): 812 to 2,100 s each on 4 vCPUs (AMD EPYC, Intel Xeon).", "r²SCAN relaxation of the glass in our DFT code, 6 runs (104 atoms): 89 to 534 s each on 16 vCPUs (AMD EPYC).", "levels of the glass in our DFT code, once with HSE06 and twice with dielectric-dependent PBE0, 6 runs (104 atoms): 220 to 393 s each on 16 vCPUs (AMD EPYC).", "melt and quench of the insulator on the channel with PET-MAD, 10 runs (208 atoms): 430 to 1,037 s each on 16 vCPUs (AMD EPYC, Intel Xeon).", "r²SCAN relaxation of the stack in our DFT code, 10 runs (208 atoms): 125 to 345 s each on 16 vCPUs (Intel Xeon)."]}